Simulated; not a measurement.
{"formula": "V7Ru5", "space_group": "Cmmm", "property": "electric field gradients and quadrupole couplings", "method": {"name": "r²SCAN", "program": "dft", "known_error": "In our tests on 74 crystals, none a known magnet or with a U, 83 quadrupole couplings lay typically 10% from the measured ones, but small ones can be far off, and in four salts with nearly degenerate d orbitals Fe's Mössbauer splittings were mostly 1.6 to 3 times too large."}, "notes": ["The gradients are for atoms at rest. Vzz is the tensor's principal value of largest size. A coupling is the size of eQVzz/h, for the isotope's tabulated quadrupole moment Q (Stone, IAEA, INDC(NDS)-0833, 2021). A site's number counts its element's sites in the structure's order.", "The gradients are those of the magnetic state, whose order, uneven filling of the orbitals or slight distortion can give a site a gradient or an asymmetry that the structure's symmetry forbids. Where it makes a site's atoms differ, the largest is given. An NQR line leaves out the hyperfine field of that order, which would split it."], "caution": "Some of these results are doubtful; see the notes after them.", "values": {"sites": {"V1": {"Vzz_1e21_V_per_m2": -0.71, "asymmetry": 0.12, "Vzz_axis": "along c", "isotope": "51V", "quadrupole_coupling_size_MHz": 0.893, "highest_NQR_line_MHz": 0.191}, "V2": {"Vzz_1e21_V_per_m2": -0.59, "asymmetry": 0.15, "Vzz_axis": "along a", "isotope": "51V", "quadrupole_coupling_size_MHz": 0.739, "highest_NQR_line_MHz": 0.158}, "V3": {"Vzz_1e21_V_per_m2": -0.33, "asymmetry": 0.68, "Vzz_axis": "at 87° to its shortest bond (to V)", "isotope": "51V", "quadrupole_coupling_size_MHz": 0.419, "highest_NQR_line_MHz": 0.086}, "Ru1": {"Vzz_1e21_V_per_m2": -5.81, "asymmetry": 0.05, "isotope": "101Ru", "quadrupole_coupling_size_MHz": 64.6, "highest_NQR_line_MHz": 19.4}, "Ru2": {"Vzz_1e21_V_per_m2": 2.68, "asymmetry": 0.13, "isotope": "101Ru", "quadrupole_coupling_size_MHz": 29.8, "highest_NQR_line_MHz": 8.91}, "Ru3": {"Vzz_1e21_V_per_m2": 1.11, "asymmetry": 0.04, "isotope": "101Ru", "quadrupole_coupling_size_MHz": 12.3, "highest_NQR_line_MHz": 3.69}}}, "structure": {"cell": {"a": 4.217, "b": 12.672, "c": 5.969}, "sites": [["V", "2a", 0, 0, 0], ["V", "4l", 0, 0.5, 0.2454], ["V", "8n", 0, 0.1631, 0.2463], ["Ru", "2d", 0, 0, 0.5], ["Ru", "4i", 0, 0.3321, 0], ["Ru", "4j", 0, 0.3321, 0.5]], "relaxed_in": "r²SCAN", "starting_structure": "a guess, made by putting other elements into another crystal's structure, and relaxing or resizing it with learned potentials"}, "ground_state": {"method": "r²SCAN", "program": "dft", "energy_above_hull_meV_per_atom": 5, "magnetic_order": "ferrimagnetic"}, "notes_on_the_results": {"notes": ["At V2, a coarser mesh of k-points changes the gradient by 8%.", "At V3, a coarser mesh of k-points changes the gradient by 15%.", "By Löwdin's projections, V1's d orbitals hold 4.07 electrons, and dxy + dx²−y² − (dxz + dyz)/2 − dz² is −0.03, with z along the axis of Vzz; V2's d orbitals hold 3.86 electrons, and dxy + dx²−y² − (dxz + dyz)/2 − dz² is −0.12, with z along the axis of Vzz; V3's d orbitals hold 3.84 electrons, and dxy + dx²−y² − (dxz + dyz)/2 − dz² is +0.03, with z along the axis of Vzz. These counts move charge from anions to cations, so they compare only between sites with like neighbours, and to about 0.03 electron. A positive imbalance makes Vzz more positive, but uneven p orbitals, which aren't counted, often outweigh it.", "At Ru1, Ru2 and Ru3, a coarser mesh of k-points may change the gradient by up to a quarter, or by 0.04 × 10²¹ V/m² where it is small.", "The remaining notes are on the crystal's structure and ground state.", "DFT often gives a metal weak moments that the real one lacks, so this one's may not be real."]}, "run_times": {"this_property": ["r²SCAN single point with electric field gradients, 2 runs (12 atoms, spin-polarised): 30 s (540 k-points) and 81 s (1,200 k-points) on 16 vCPUs (AMD EPYC).", "r²SCAN single point (12 atoms, 540 k-points, spin-polarised): 46 s on 16 vCPUs (AMD EPYC).", "Together these used 42 vCPU-minutes."]}}